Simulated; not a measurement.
{"fragment": "Rh(acac)2", "formula": "RhC10H14O4", "abbreviations": {"acac": "acetylacetonate, C5H7O2"}, "face": "Rh(111)", "about": "Part of a network of reactions for the thermal atomic layer deposition of Rh on itself. The slab was cut from the crystal at rev-vdW-DF2's lattice (a = 3.811 Å), and is 6.6 Å thick, with its lowest 50% of atoms held. In rev-vdW-DF2's tests of this slab with Cl, CO and an adatom, a finer k-mesh than the energies' moved an energy of adsorption by up to 0.01 eV (0.6%), a wider cell (where the site was the same) by 0.04 eV (2.1%), and more held layers by 0.06 eV (3.0%), where the percentages are of those energies' mean size. The clean slab has no moment in rev-vdW-DF2, but r²SCAN+rVV10 has a magnetic state that is 3 meV an atom lower, which isn't used.", "method": "Plane-wave PAW DFT. rev-vdW-DF2 made the structures and vibrations, from starts that learned potentials proposed, and r²SCAN+rVV10, optB88-vdW and RPBE are single points on those structures. optB88-vdW is close kin to rev-vdW-DF2, so their agreement shows little, and RPBE has no dispersion, so it binds large fragments too weakly. A star marks what is adsorbed. Each fragment is alone in its cell on a clean face, where a film that grows is crowded and rough. Energies are electronic, with no zero-point energy unless they say so. The slab is Rh100, with its lowest 50 atoms held, in a cell of 1.57 nm² by 25 Å, with a dipole correction. Its k-mesh is 2×2 shifted for structures and 3×3 for energies, which are extrapolated from a Gaussian smearing of 0.2 eV. Each energy had a search for lower electronic states. rev-vdW-DF2's also tested for a magnet, and the other methods have spin only where it found one. Free molecules and solids were relaxed in rev-vdW-DF2 too, in cells and meshes of their own, and each method has one cutoff for them and the slab. Atoms count as bonded within 1.22 times the sum of their covalent radii plus 0.1 Å, and hollows of different stacking aren't told apart. Wavenumbers are with the slab held still, so by the reduced mass the stretch of a bond to one of its atoms is too low, by up to about half where that atom is much the lighter.", "search": "The learned potential PET-MAD relaxed 64 starts, which were made by docking it at random sites. It then tried 32 changes to the lowest. Another learned potential relaxed 96 more starts. DFT relaxed 4 of the proposed structures.", "known_errors": ["Against 9 binding energies of H, O and small molecules on Ru, Rh and Ir, derived from measurements, the mean absolute error was 0.33 eV (29% of the mean size) in rev-vdW-DF2, 0.49 (43%) in r²SCAN+rVV10, 0.33 (29%) in optB88-vdW and 0.29 (25%) in RPBE. In rev-vdW-DF2, all of them were too strong. RPBE's error is mostly that of NH₃ and two alkanes, which it binds too weakly or not at all. In rev-vdW-DF2, 7 differences between them of over 0.2 eV (0.61 on average) were 25% off, and 100% had the right sign. So rev-vdW-DF2 missed our pass mark (0.2 eV and 25%, with differences under 50% off and 85% right in sign). Trends between faces are barely tested. No measured case had a halogen, a precursor or a large ligand, or was on Mo or a compound.", "In all 26 whole reactions that were checked against tabulated enthalpies (of metal halides, carbonyls and RuO₄), all four methods put the way from the gaseous precursor to the film too far uphill, by a mean 1.6 to 1.9 eV a molecule (47% to 57% of the mean size). Their spread doesn't show this error, and how it's shared among the steps is unknown.", "A random 75 early fragments were searched again, about three times as hard and from another seed. In rev-vdW-DF2 that found a state over 0.1 eV lower (3% of a mean formation energy) in 6 of them, by at most 0.8 eV. The larger ones among them had had about 50 to 65 starts on PET-MAD, where later ones have 112."], "first_starts_that_became_something_else_on_PET-MAD": {"RhH(CH3C(O)CC(CH3)O)(acac)*": 2}, "formation_energy_eV": {"reaction": "Rh(solid) + 10 CH4(g) + 4 H2O(g) → Rh(acac)2* + 17 H2(g)", "rev-vdW-DF2": 8.85, "r²SCAN+rVV10": 9.4, "optB88-vdW": 8.48, "RPBE": 14.12, "range": "5.64 eV, 55% of their mean size (0.92 eV without RPBE)", "signs": "agree"}, "in_rev-vdW-DF2": {"bonded": "Rh to 2 Rh; C to 1 Rh (×5); O to 1 Rh (×3)", "bonds_to_the_slab_Å": {"Rh1–Rh(s)": [2.64, 2.69], "C6–Rh(s)": [2.27], "O7–Rh(s)": [2.22], "C8–Rh(s)": [2.18], "C10–Rh(s)": [2.16], "O15–Rh(s)": [2.14], "C22–Rh(s)": [2.22], "C24–Rh(s)": [2.23], "O29–Rh(s)": [2.23]}, "own_bonds_Å": {"C2–C6": 1.51, "Rh1–O7": 2.06, "C6–O7": 1.36, "C6–C8": 1.44, "C8–C10": 1.47, "C10–C11": 1.52, "Rh1–O15": 2.07, "C10–O15": 1.39, "C16–C20": 1.51, "Rh1–O21": 1.99, "C20–O21": 1.28, "C20–C22": 1.45, "C22–C24": 1.45, "C24–C25": 1.51, "Rh1–O29": 2.03, "C24–O29": 1.35}, "bader_charge_e": -0.64, "bader_charges_e": {"Rh1": 0.86, "C2": 0.03, "C6": 0.53, "O7": -1.0, "C8": -0.09, "C10": 0.45, "C11": 0.03, "O15": -0.97, "C16": 0.01, "C20": 0.75, "O21": -1.05, "C22": -0.1, "C24": 0.53, "C25": 0.02, "O29": -1.0}, "work_function_eV": {"clean": 5.42, "with_it": 4.32}, "d_band_centre_of_the_bonded_atoms_when_clean_eV": -1.77, "largest_move_of_a_slab_atom_Å": 0.27, "wavenumbers_cm-1": "60 81 84 112 115 148 151 152 159 165 183 193 205 225 229 235 240 243 251 265 276 287 309 319 361 384 406 428 437 472 476 538 556 565 607 647 665 797 814 829 850 864 895 936 968 985 987 992 993 997 1002 1057 1125 1151 1190 1197 1251 1258 1339 1340 1343 1344 1372 1386 1390 1397 1406 1410 1416 1419 1421 1424 1443 2852 2885 2900 2919 2927 2940 2985 2995 3021 3022 3022 3034 3035 3038", "poses_and_their_eV_above_it_on_the_structures_mesh": [["Rh to 2 Rh; C to 1 Rh (×5); O to 1 Rh (×3)", 0.0], ["Rh to 2 Rh; C to 1 Rh (×4); O to 1 Rh (×2)", 0.17]], "structure_Å": "Rh1 0.00 0.00 2.24; C2 2.35 -3.51 2.94; H3 3.32 -3.24 2.49; H4 2.22 -4.60 2.89; H5 2.37 -3.20 4.00; C6 1.22 -2.78 2.25; O7 1.46 -1.45 2.18; C8 -0.07 -3.41 2.20; H9 -0.10 -4.42 2.63; C10 -1.41 -2.80 2.09; C11 -2.45 -3.27 3.08; H12 -2.51 -4.37 3.11; H13 -3.44 -2.88 2.82; H14 -2.19 -2.90 4.09; O15 -1.46 -1.42 1.91; C16 2.37 3.40 3.33; H17 2.39 4.43 2.94; H18 3.33 2.91 3.11; H19 2.26 3.44 4.43; C20 1.23 2.60 2.77; O21 1.35 1.33 2.86; C22 0.02 3.30 2.39; H23 0.02 4.35 2.68; C24 -1.29 2.70 2.27; C25 -2.47 3.42 2.88; H26 -2.35 4.51 2.84; H27 -2.57 3.11 3.93; H28 -3.42 3.15 2.37; O29 -1.50 1.36 2.20; Rh(s) -0.69 -1.20 -0.07; Rh(s) 0.74 1.09 -0.05; Rh(s) 0.74 -3.57 0.18; Rh(s) 2.08 -1.23 0.06; Rh(s) -1.97 -3.55 0.13; Rh(s) -0.64 3.43 0.27; Rh(s) -2.02 1.14 0.04"}, "run_times": ["a search for a fragment's poses with the learned potential PET-MAD (129 atoms): 599 s on 16 vCPUs (AMD EPYC).", "relaxations with a learned potential, and not DFT (129 atoms): 73 s on one shared H100.", "rev-vdW-DF2 relaxation of a slab, 5 runs (100 to 129 atoms): 59 to 591 s each on 16 vCPUs (AMD EPYC).", "rev-vdW-DF2 single point on a slab, with a search for lower electronic states, 3 runs (100 to 129 atoms): 37 to 791 s each on 16 vCPUs (AMD EPYC).", "r²SCAN+rVV10 single point on a slab, with a search for lower electronic states, 2 runs (100 to 129 atoms): 329 to 352 s each on 16 vCPUs (AMD EPYC).", "optB88-vdW single point on a slab, with a search for lower electronic states, 2 runs (100 to 129 atoms): 75 to 117 s each on 16 vCPUs (AMD EPYC).", "RPBE single point on a slab, with a search for lower electronic states, 2 runs (100 to 129 atoms): 57 to 78 s each on 16 vCPUs (AMD EPYC).", "rev-vdW-DF2 force constants of an adsorbate by finite differences in the DFT code, 5 runs (129 atoms): 982 to 1,558 s each on 16 vCPUs (AMD EPYC)."]}